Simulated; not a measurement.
{"formula": "BaLa4Se6", "space_group": "Cmcm", "property": "orbital make-up of the electronic states", "method": {"name": "r²SCAN+rVV10, with Löwdin's projections of the states", "program": "our DFT code", "known_error": "In our tests on 61 crystals, our DFT code and VASP agreed within 0.05 eV on a centre and 1 point on a share nine times in ten, but another choice of orbitals often changes a share by 10 to 60% of itself, and typically moves a centre by 0.1 eV, or by 0.3 for an early metal's d and 0.7 for a metal's p."}, "notes": ["Our DFT code projects the states on free atoms' orbitals, made orthogonal by Löwdin's method, and our own script averages over energy, so counts and shares are approximate.", "A shell's centre is the mean energy of the middle 80% of its filled states, over all its element's atoms, and its marks are the means around their 10% and 90% points. Its count includes its share of the bonds, so a formally empty shell has one too.", "Energies are from the Fermi level, and states are counted down to −12 eV, or −17 for Ba 5p, La 5d and Se 4p. A shell may have gaps between its marks, so its centre is a mean and needn't be a level. Weight in a distant band can pull a mark far out, and the centre too.", "Densities of states are of both spins, and are converged to about 5%, except beside narrow peaks and in dips. Those at the Fermi level are averaged over about 0.1 eV, so beside a steep edge they take in its tail.", "The rest of the states lies in shells that aren't named, such as most elements' outer s, or in no orbital, as between the atoms. Most metals' empty p shells aren't projected on, so their neighbours' counts and shares take in part of that weight.", "The empty d shell of Ba is projected on for the shares, and not for the counts.", "The d shells of Ba and La are wide enough to take in part of the neighbours' states, so their weight in the filled states and at the Fermi level can be too high.", "The f shell of La is empty in the free atom, so its count is mixed in from other states, and its weight in the filled states and at the Fermi level depends much on the projection.", "These states are calculated without spin–orbit coupling, which would split Ba 5p and Se 4p."], "structure": {"cell": {"a": 4.335, "b": 14.229, "c": 21.905}, "sites": [["Ba", "4c", 0, 0.1605, 0.25], ["La", "8f", 0, 0.0934, 0.6292], ["La", "8f", 0, 0.3617, 0.5407], ["Se", "4a", 0, 0, 0], ["Se", "4c", 0, 0.8251, 0.25], ["Se", "8f", 0, 0.2692, 0.0884], ["Se", "8f", 0, 0.4565, 0.6618]], "relaxed_in": "r²SCAN+rVV10", "starting_structure": "a calculated one from the Alexandria database"}, "values": {"filled_shells": {"Ba 5p": {"electrons_per_atom": 6.0, "centre_eV": -14.11, "lower_mark_eV": -14.6, "upper_mark_eV": -12.9}, "La 5d": {"electrons_per_atom": 1.9, "centre_eV": null, "lower_mark_eV": null, "upper_mark_eV": -0.3}, "La 4f": {"electrons_per_atom": 0.2, "centre_eV": -2.68, "lower_mark_eV": -4.3, "upper_mark_eV": -0.2}, "Se 4p": {"electrons_per_atom": 4.7, "centre_eV": -3.69, "lower_mark_eV": -4.8, "upper_mark_eV": -2.6}}, "states_at_the_fermi_level_per_eV_per_atom": 0.34, "mean_states_per_eV_per_atom_in_ranges_from_the_fermi_level": {"−1.5 to 0 eV": 0.12, "−0.3 to 0 eV": 0.32, "0 to 0.3 eV": 0.45, "0 to 1.5 eV": 0.96}, "shares_at_the_fermi_level_percent": {"La 5d": 71, "La 4f": 13, "Se 4p": 9, "Ba 5d": 2, "the rest": 5}, "states_at_the_fermi_level_per_eV_per_atom_of_its_element": {"Ba 5d": 0.073, "La 5d": 0.67, "La 4f": 0.12, "Se 4p": 0.054}}, "ground_state": {"method": "r²SCAN+rVV10", "program": "our DFT code", "energy_above_hull_meV_per_atom": 36, "magnetic_order": "none"}, "notes_on_the_results": {"notes": ["Part of La 5d lies far down, among the s bands, which pull its lower mark down to −10.4 eV, and can pull its centre too, which comes out at −3.78 eV, so neither is given as a value.", "Within 1.5 eV of the Fermi level the density of states, per eV and atom and averaged over about 0.1 eV, is highest (4.92) at the upper end of that range. Unaveraged, it is under 0.002, as in a gap or a very light band, from about −2.18 to −1.18 eV."]}, "run_times": {"this_property": ["Our DFT code, r²SCAN+rVV10 single point with density of states, 2 runs (22 atoms, 243 k-points, 768-point k-mesh for the density of states): 2.5 to 3.8 min each on 16 vCPUs.", "Of these, the runs added for the analysis of the shells (methods run: r²SCAN+rVV10) used 39 vCPU-minutes.", "Of these, the runs added for the analysis of the Fermi level (methods run: r²SCAN+rVV10) used 61 vCPU-minutes.", "A calculation may also rest on runs that weren't added for it."]}}